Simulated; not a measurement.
{"film": "amorphous In–Ga–Zn oxide (In:Ga:Zn = 3:2:1)", "defect": "an oxygen vacancy", "method": "Plane-wave PAW DFT in VASP 6.6.1, with the potentials In_d, Ga_d_GW, Zn, O and H, at 450 eV, in a periodic amorphous cell of about 72 metal atoms, made self-consistent at the one k-point (¼, ¼, ¼). Each run begins with a rough one in PBEsol, which in a charged cell gives a BRMIX warning, as it starts from neutral atoms. Every run is a single point at a structure that r²SCAN relaxed in our DFT code, in a cell that a learned potential had quenched. A defect's structure is a minimum from a search about one site. It needn't be the lowest there, nor its charge the stable one. The cell has one defect for about 100 O, and a uniform background cancels any charge. Its O are matched to the perfect film's by the least movement, which also names any vacant site, and a distance from the defect is from the nearest of that site and its H. r²SCAN and LAK are meta-GGAs, and HSE06 is a screened hybrid. A shift is a core electron's binding energy, as XPS sees it, less its element's mean in the perfect cell. An initial-state shift has no hole, and is that of the depth of r²SCAN's 1s level, for the metals too. A shift with the hole comes from the cost in total energy of taking an electron from one atom's O 1s, In 3d, Ga 2p or Zn 2p shell and out of the cell, while the valence electrons relax, without spin, and the atoms and the other core electrons are held. That cost less the 1s level's depth is set against its mean over eight O, or two atoms of that metal, drawn at random from the perfect cell, and the difference is added to the initial-state shift. A defect's cell is aligned with the perfect one on the levels of the half of the atoms that lie furthest from the defect. The atoms described are any hydroxyl's O, the nearest metal to any H on metal and, where electrons are trapped, the nearby metal or pair of metals whose spheres gain most s electrons in r²SCAN. Beside an H, those must also match the metals that hold the electrons in our DFT code. If that leaves no O or no metal, the most changed one is added, which is that within 4 Å whose 1s level the defect moves most, up or down. In, Ga and Zn count as bonded to O within 2.65, 2.35 and 2.5 Å, and to H within 2.45, 2.2 and 2.25, and H to O within 1.3.", "film's_making": "The film is modelled by 8 cubic, periodic and stoichiometric cells of 174 atoms, with no surface and no hydrogen of their own. A learned potential cooled each from a melt, at 10 K/ps from 1,900 to 700 K, at no pressure. r²SCAN relaxed the cells to zero pressure, though a cube keeps a shear stress of about 1 GPa, and aged them: it put a vacancy (neutral, and +2) or a proton at each O, or a hydride beside each metal atom, relaxed, undid that and relaxed again, and kept any form that was over 0.04 eV lower with no O–O or metal–metal bond. A wider search can still find lower ones. A sputtered or ALD film isn't made so, and its structure may differ.", "known_errors": "An initial-state shift can have the wrong sign beside a defect: in our first 450 or so defects, r²SCAN's hole added 0.4 to 1.0 eV at a hydroxyl, and took 0.3 to 1.0 eV from a metal with trapped electrons, 0.2 ± 0.1 from a hydride's metal and 0.1 ± 0.2 from an O beside a vacancy. Beside a charged defect that was alone, with no free carriers, the shifts would be roughly 0.2 eV higher for each positive charge and lower for each negative one, which can be 100% of them, and that isn't added. The few drawn atoms leave the zero of the shifts with a hole unsure by about 0.04 eV, or 8% of a shift of 0.5 eV. In five defects' cells, a cutoff of 600 eV or four k-points moved r²SCAN's shifts by at most 0.01 eV, or 2% of their mean size. Between gases, such shifts were within about 5% of those of PySCF with all electrons, though each metal had only two or three gases. No larger cell was tried, and no second code has repeated a film.", "lab_check": "Against hydroxyls' measured O 1s shifts in eight crystalline hydroxides and oxyhydroxides, r²SCAN's were 14% (0.16 eV) off on average, mostly too small, which passes our bar of 25%. LAK's and HSE06's were 12% off. In amorphous InGaZnO₄, ZnGa₂O₄ and ZnAl₂O₄, seven separations of O 1s from a metal's line, less the same in that metal's own oxide, were 92% (0.23 eV) off in r²SCAN, which misses that bar, though the sources themselves scatter by 0.1 to 0.3 eV. The shifts of metal–metal bonds in GaSe and InSe had the right sign and were 33% too small, but are too few for a test. No shift at a vacancy or a hydride was checked.", "series": "XPS shifts: oxygen vacancies in amorphous In–Ga–Zn oxide (In:Ga:Zn = 3:2:1)", "cell": {"name": "cell 3, site 118", "atoms_with_no_defect": "In36 Ga24 Zn12 O102", "side_Å": 12.99, "film's_density_g/cm³": 6.15}, "charge": "0", "metals_about_the_vacant_site_in_the_perfect_film": "InGaZn", "atoms_within_4_Å_of_the_defect_or_described_below,_by_their_numbers_in_this_cell,_xyz_in_Å": "the vacant site: 0.00 0.00 0.00; O 125: -1.03 0.94 1.05; Zn 66: -2.06 -0.23 -0.21; O 170: 1.14 -0.79 -1.65; In 27: 1.45 1.29 -1.30; Ga 51: 0.20 0.68 2.38; O 134: 1.80 1.15 1.38; Ga 44: 1.02 -2.34 -0.54; O 169: -1.89 -0.56 -2.16; O 137: 2.06 -1.90 0.90; O 164: 0.13 -1.14 2.84; O 73: -2.35 -1.76 0.92; O 146: -0.57 -2.90 -1.18; Zn 63: -0.25 -1.19 -3.00; O 92: -0.09 1.92 -2.60; Ga 57: -2.17 2.41 0.80; O 135: -2.97 1.48 -0.57; O 89: 3.41 0.38 -0.94; O 147: -0.80 3.47 -0.23; Ga 39: -1.36 -2.21 2.49; In 0: 3.44 -0.18 1.16; O 126: 1.98 3.17 -0.57; Zn 62: -2.02 1.16 -3.12; O 131: -0.43 -3.59 1.50; Ga 52: 1.85 -2.21 2.78", "atoms": [{"line": "O 1s of atom 125", "is": "the most changed O within 4 Å", "neighbours_(and_how_many_O_each_metal_has)": "Ga at 1.83 Å (3 O), Ga at 1.88 Å (4 O), Zn at 2.01 Å (4 O)", "from_the_defect_Å": 1.74, "in_the_perfect_film": "Ga at 1.85 Å (4 O), Ga at 1.97 Å (5 O), In at 2.25 Å (6 O), In at 2.63 Å (6 O)", "moved_from_there_Å": 1.5, "initial-state_shift_in_r²SCAN_eV": 0.02, "of_which_the_change_from_the_perfect_film_eV": -0.68, "shift_with_the_hole_eV": {"r²SCAN": 0.01, "LAK": 0.0, "HSE06": -0.01}}, {"line": "Ga 2p of atom 51", "is": "a metal with a share of the trapped electrons", "neighbours": "O at 1.83, 1.88 and 1.95 Å; nearest metal In at 2.63 Å", "from_the_defect_Å": 2.48, "in_the_perfect_film": "O at 1.81, 1.84, 1.85 and 1.88 Å; nearest metal Ga at 3.10 Å", "moved_from_there_Å": 0.7, "s_electrons_gained_in_r²SCAN": 0.07, "initial-state_shift_in_r²SCAN_eV": 0.23, "of_which_the_change_from_the_perfect_film_eV": 0.14, "shift_with_the_hole_eV": {"r²SCAN": -0.23, "LAK": -0.28, "HSE06": -0.25}}], "other_atoms_within_4_Å": {"columns": "the atom (and its neighbours), its distance from the defect in Å, its initial-state shift in r²SCAN, and the change in that from the perfect film, in eV", "rows": ["Zn 66 (4 O) 2.09 0.07 0.32", "O 170 (In2GaZn) 2.15 0.34 0.45", "In 27 (5 O, was 6 O) 2.33 0.40 0.42", "O 134 (InGa2) 2.54 0.78 0.15", "Ga 44 (4 O) 2.60 -0.07 0.08", "O 169 (InZn3) 2.93 0.29 -0.02", "O 137 (In2Ga2) 2.94 0.31 -0.05", "O 164 (Ga3) 3.07 0.38 -0.04", "O 73 (In2GaZn) 3.07 0.06 0.09", "O 146 (In2Ga) 3.18 -0.18 0.06", "Zn 63 (4 O) 3.23 -0.18 -0.17", "O 92 (In2GaZn) 3.24 0.08 0.10", "Ga 57 (4 O, was 5 O) 3.34 -0.11 -0.13", "O 135 (InGaZn) 3.37 -0.31 -0.13", "O 89 (In3Ga) 3.56 0.37 0.04", "O 147 (InGa3, was Ga3) 3.57 0.39 0.12", "Ga 39 (5 O) 3.60 0.31 0.05", "In 0 (6 O) 3.64 0.20 -0.03", "O 126 (InGaZn) 3.78 0.42 0.24", "Zn 62 (5 O) 3.89 -0.41 -0.08", "O 131 (In2Ga) 3.92 -0.34 0.13", "Ga 52 (5 O) 4.00 -0.03 -0.04"]}, "initial-state_shifts_in_r²SCAN_of_the_cell's_101_O": {"mean_change_from_the_perfect_film_of_the_14_within_4_Å_eV": 0.03, "greatest_eV": {"here": 0.78, "at_the_same_sites_in_the_perfect_film": 0.74}, "number_over_+0.8_eV": {"here": 0, "at_the_same_sites_in_the_perfect_film": 0}}, "mean_seconds_for_one_hole_on_16_vCPUs,_with_the_last_two_starting_from_r²SCAN's_orbitals": {"the start in PBEsol": 278, "r²SCAN": 365, "LAK": 495, "HSE06": 2967}, "run_times": ["r²SCAN ground state, with core levels and field gradients, in VASP, 2 runs (173 to 174 atoms): 928 to 1,890 s each on 16 vCPUs (AMD EPYC).", "single points with a core hole in r²SCAN, then LAK, then HSE06, in VASP, 2 runs (173 atoms): 3,473 to 4,741 s each on 16 vCPUs (AMD EPYC).", "LAK ground state, with core levels and field gradients, in VASP (173 atoms): 908 s on 16 vCPUs (AMD EPYC).", "HSE06 ground state, with core levels and field gradients, in VASP (173 atoms): 3,550 s on 16 vCPUs (AMD EPYC)."]}